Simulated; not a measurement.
{"formula": "Mg6Cd2Ga", "space_group": "P-62m", "property": "orbital make-up of the electronic states", "method": {"name": "r²SCAN, with Löwdin's projections of the states", "program": "our DFT code", "known_error": "In our tests on 61 crystals, our DFT code and VASP agreed within 0.05 eV on a centre and 1 point on a share nine times in ten, but another choice of orbitals often changes a share by 10 to 60% of itself, and typically moves a centre by 0.1 eV, or by 0.3 for an early metal's d and 0.7 for a metal's p."}, "notes": ["Our DFT code projects the states on free atoms' orbitals, made orthogonal by Löwdin's method, and our own script averages over energy, so counts and shares are approximate.", "A shell's centre is the mean energy of the middle 80% of its filled states, over all its element's atoms, and its marks are the means around their 10% and 90% points. Its count includes its share of the bonds, so a formally empty shell has one too.", "In our tests against measurement (in arXiv:1505.05245 and arXiv:2007.11150), r²SCAN put the d states of Zn and Cd 1.6 to 3.2 eV too high.", "Energies are from the Fermi level, and states are counted down to −17 eV. A shell may have gaps between its marks, so its centre is a mean and needn't be a level. Weight in a distant band can pull a mark far out, and the centre too.", "Densities of states are of both spins, and are converged to about 5%, except beside narrow peaks and in dips. Those at the Fermi level are averaged over about 0.1 eV, so beside a steep edge they take in its tail."], "caution": "Some of these results are doubtful; see the notes after them.", "values": {"filled_shells": {"Cd 4d": {"electrons_per_atom": 10.0, "centre_eV": -9.39, "lower_mark_eV": -9.5, "upper_mark_eV": -9.2}, "Ga 4s": {"electrons_per_atom": 1.7, "centre_eV": -6.36, "lower_mark_eV": -8.7, "upper_mark_eV": -2.2}, "Ga 4p": {"electrons_per_atom": 3.6, "centre_eV": -2.67, "lower_mark_eV": -5.6, "upper_mark_eV": -0.7}}, "states_at_the_fermi_level_per_eV_per_atom": 0.35, "mean_states_per_eV_per_atom_in_ranges_from_the_fermi_level": {"−1.5 to 0 eV": 0.32, "−0.3 to 0 eV": 0.31, "0 to 0.3 eV": 0.37, "0 to 1.5 eV": 0.35}, "shares_at_the_fermi_level_percent": {"Ga 4p": 14, "Ga 4s": 2, "the rest": 83}, "states_at_the_fermi_level_per_eV_per_atom_of_its_element": {"Cd 4d": 0.007, "Ga 4s": 0.067, "Ga 4p": 0.44}}, "structure": {"cell": {"a": 8.089, "c": 3.318}, "sites": [["Mg", "3f", 0.2783, 0, 0], ["Mg", "3g", 0.628, 0, 0.5], ["Cd", "2c", "1/3", "2/3", 0], ["Ga", "1b", 0, 0, 0.5]], "relaxed_in": "r²SCAN", "starting_structure": "a calculated one from the Alexandria database"}, "ground_state": {"method": "r²SCAN", "program": "our DFT code", "energy_above_hull_meV_per_atom": 0, "magnetic_order": "none"}, "notes_on_the_results": {"notes": ["Within 1.5 eV of the Fermi level the density of states, per eV and atom and averaged over about 0.1 eV, is highest (0.40) at −1.45 eV. Within 1.5 eV of the Fermi level it is lowest (0.23) at −0.55 eV.", "The rest of the states lies in shells that aren't named, such as most elements' outer s, or in no orbital, as between the atoms. At the Fermi level it is so large that the named shells are a poor description. Most metals' empty p shells aren't projected on, so their neighbours' counts and shares take in part of that weight.", "The remaining notes are on the crystal's structure and ground state.", "The crystal's relaxation moved far from the starting structure."]}, "run_times": {"this_property": ["Our DFT code, r²SCAN single point with density of states (9 atoms, 275 k-points, 2,000-point k-mesh for the density of states): 23 s on 16 vCPUs (Intel Xeon)."]}}